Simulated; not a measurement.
{"formula": "W2CuP3", "space_group": "C2/m", "property": "plasma frequency and Fermi velocity", "method": {"name": "r²SCAN", "program": "The DFT code and BoltzTraP2 26.3.1", "known_error": "In our tests on 28 metals, its plasma frequencies missed the measured ones by 13% in the median and were mostly too high, most of all in the magnets Fe and FeSn, at 1.7 and 2.6 times the measured."}, "notes": ["BoltzTraP2 interpolated the bands from 7818 irreducible k-points. The sums over the Fermi surface are at 300 K, without spin–orbit coupling. The plasma frequency is Drude's, unscreened. All electrons are taken to have one mean free path λ, which isn't calculated. Correlations that make electrons heavier are left out."], "values": {"plasma_frequency_eV": 2.72, "rms_fermi_velocity_1e5_m_per_s": 3.49, "resistivity_times_mean_free_path_1e-16_ohm_m2": 24.3, "lowest_plasma_frequency_eV": 2.5, "highest_plasma_frequency_eV": 3.1, "resistivity_times_mean_free_path_along_best_axis_1e-16_ohm_m2": 18.8, "resistivity_times_mean_free_path_along_worst_axis_1e-16_ohm_m2": 29.3}, "structure": {"cell": {"a": 12.714, "b": 3.305, "c": 8.55, "beta": 105.71}, "sites": [["W", "4i", 0.1723, 0, 0.8745], ["W", "4i", 0.3249, 0, 0.6314], ["Cu", "2a", 0, 0, 0], ["Cu", "2d", 0, 0.5, 0.5], ["P", "4i", 0.0201, 0, 0.3072], ["P", "4i", 0.3119, 0, 0.3412], ["P", "4i", 0.3693, 0, 0.9368]], "relaxed_in": "r²SCAN", "starting_structure": "a calculated one from the Alexandria database"}, "ground_state": {"method": "r²SCAN", "program": "dft", "energy_above_hull_meV_per_atom": 63, "magnetic_order": "none"}, "notes_on_the_results": {"notes": ["The plasma frequency is 3.10 eV along [101], 2.52 along b and 2.50 at 22° from [10−1], with a root mean square of 2.72. On their own k-mesh, these sums have 0.34 states per eV and atom at the Fermi level.", "The resistivity times λ is 18.8 × 10⁻¹⁶ Ω m² along [101], 27.7 along b and 29.3 at 22° from c, with a harmonic mean of 24.3."]}, "run_times": {"this_property": ["r²SCAN single point with band energies, 15 runs (12 atoms, 288 k-points): from 12 s (bands at 138 k-points) to 36 s (bands at 1,303 k-points) on 16 vCPUs (AMD EPYC), summing to 6.4 min.", "BoltzTraP2, band interpolation and Boltzmann transport, 4 runs (12 atoms, 6 bands): from 4 s (138 irreducible k-points) to 30 s (2,561 irreducible k-points) on 4 vCPUs (AMD EPYC), summing to 44 s.", "BoltzTraP2, band interpolation and Boltzmann transport (12 atoms, 6 bands, 7,818 irreducible k-points): 2.1 min on 32 vCPUs (AMD EPYC).", "Together these used 2.9 vCPU-hours."]}}